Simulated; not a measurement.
{"property": "energy of a planar fault", "host": "CdTe", "host_structure": "zinc-blende", "fault": "intrinsic stacking fault on (1 1 1)", "series": ["The intrinsic stacking fault on (1 1 1) in zinc-blende crystals", "Planar faults in zinc-blende CdTe"], "definition": "The energy is the excess over the perfect crystal, for each unit of the fault's area.", "method": "r²SCAN, with plane waves and PAW, in a periodic cell of 28 atoms with no vacuum, and one fault in its 53 Å. The stacking defines the structure, so none was searched for. The atoms and the cell relaxed along the normal, keeping the threefold symmetry. The plane waves faded out smoothly about a cutoff of 390 eV, with Gaussian smearing of 0.01 eV, and energies are taken to zero width. It was relaxed on 6×6×1 k-points, and its energy is on 10×10×1. The DFT code's search for lower electronic states ran on each final structure, and included magnetic ones. HSE06, PBEsol and LDA repeated it as single points on r²SCAN's structures, at 300, 300 and 300 eV. The structures were scaled by 0.990 for PBEsol and 0.977 for LDA, which brings the pure host to that functional's own volume. HSE06 took the coarser mesh, and its energies add r²SCAN's change from that to the finer one. TASK gave band edges alone. There is no spin–orbit coupling, and no vibration or temperature. Neighbours are listed out to 3.46 Å, or to 1.22 times the nearest one's distance if that is more.", "known_errors": "Against measured intrinsic, I2 and single Shockley faults in 20 semiconductors, the median error was 10% (6 mJ/m²) in r²SCAN, 11% in HSE06, 18% in PBEsol and 29% in LDA. r²SCAN missed by a factor of 1.7 to 4.6 in ZnO, where it was low, and in GaN, InN, BeO, ZnS and ZnSe, where it was high. Other stackings' energies weren't checked. Cells half as long again moved 14 faults' energies by 1.2 mJ/m² (0.5%) on average, and at most by 9 (2.5%).", "fault_energy_mJ_per_m2": {"r2SCAN": 9.3, "HSE06": 9.2, "PBEsol": 11.8, "LDA": 14.4}, "agreement": "The methods agree on the sign. They span 5.2, or 47% of their mean size.", "beyond_DFT": {"about": "The random-phase approximation on r²SCAN's orbitals, in the DFT code, for unrelaxed and evenly spaced layers in a cell of 16 atoms, on 8×8×1 k-points, at 570 eV with screening to 300. The estimate adds its difference from r²SCAN there to r²SCAN's relaxed energy. On 19 measured faults such estimates had a median error of 16% (4 mJ/m²), against about 10% for r²SCAN.", "in_that_cell_mJ_per_m2": {"r2SCAN": 9.5, "RPA": 6.3}, "RPA_estimate_mJ_per_m2": 6.1}, "band_edges": {"about": "These are one-electron levels of the repeated cell, with no exciton. Each shift is from the perfect crystal's edge, aligned by the atoms' potentials midway between faults, and a narrowing over the gap means that the bands overlap. r²SCAN looked for the edges at the crystal's valleys and along lines of the plane's zone, and the other functionals took its best k-points, which are in the cell's first two reciprocal vectors. A share is a level's within 4 Å of a fault's middle, where 14% of the atoms lie. A level that the fault binds weakly or repels depends on the faults' spacing, and on the field that their steps of potential leave between them. A shift away from the gap comes from the repetition, and a lone fault has none. Against 12 measured falls of an exciton's energy at stacking faults, HSE06's narrowing had a median error of 23% (0.03 eV). It was within 15% for six of seven faults in 4H-SiC and 78% too large for the (4,1) fault, and 31 to 52% too small in GaN, ZnO and GaAs. Other boundaries' levels weren't checked. Cells half as long again moved five narrowings by 0.02 eV (14%) on average, and more than doubled 3C-SiC's, which is polar.", "HSE06": {"perfect_gap_eV": 1.512, "narrowing_eV": -0.004, "last_filled_level": {"shift_eV": 0.002, "share_near_a_fault": 0.2, "k_in_the_plane": [0.0, 0.0]}, "first_empty_level": {"shift_eV": 0.007, "share_near_a_fault": 0.13, "k_in_the_plane": [0.0, 0.0]}}, "r2SCAN": {"perfect_gap_eV": 1.173, "narrowing_eV": -0.004, "last_filled_level": {"shift_eV": 0.003, "share_near_a_fault": 0.19, "k_in_the_plane": [0.0, 0.0]}, "first_empty_level": {"shift_eV": 0.007, "share_near_a_fault": 0.12, "k_in_the_plane": [0.0, 0.0]}}, "TASK": {"perfect_gap_eV": 1.985, "narrowing_eV": -0.005, "last_filled_level": {"shift_eV": 0.003, "share_near_a_fault": 0.19, "k_in_the_plane": [0.0, 0.0]}, "first_empty_level": {"shift_eV": 0.008, "share_near_a_fault": 0.12, "k_in_the_plane": [0.0, 0.0]}}, "agreement_on_the_narrowing": "Every method is within 0.01 of zero."}, "rise_in_an_electron's_potential_energy_across_the_fault_towards_the_cation_face_eV": {"r2SCAN": 0.015, "HSE06": 0.016, "PBEsol": 0.009, "LDA": 0.003}, "at_the_fault_r2SCAN": {"energy_for_each_cell_of_the_plane_meV": 10.8, "area_of_that_cell_ang2": 18.62, "on_the_coarser_mesh_mJ_per_m2": 9.0, "expansion_along_the_normal_ang": 0.021, "before_relaxing_mJ_per_m2": 9.4, "layers_by_cubic_or_hexagonal_stacking": "cccccchhcccccc", "nearest_inequivalent_atoms": [{"element": "Te", "height_ang": -4.27, "stacking": "cubic", "neighbours_ang": "4 Cd at 2.841", "bader_charge_e": -0.62}, {"element": "Cd", "height_ang": -3.32, "stacking": "hexagonal", "neighbours_ang": "4 Te at 2.842", "bader_charge_e": 0.62}, {"element": "Te", "height_ang": -0.48, "stacking": "hexagonal", "neighbours_ang": "4 Cd at 2.842", "bader_charge_e": -0.63}, {"element": "Cd", "height_ang": 0.48, "stacking": "hexagonal", "neighbours_ang": "4 Te at 2.842", "bader_charge_e": 0.63}, {"element": "Te", "height_ang": 3.32, "stacking": "hexagonal", "neighbours_ang": "4 Cd at 2.841", "bader_charge_e": -0.62}, {"element": "Cd", "height_ang": 4.27, "stacking": "cubic", "neighbours_ang": "4 Te at 2.840", "bader_charge_e": 0.62}]}, "perfect_crystal_r2SCAN": {"space_group": "F-43m (216)", "unstrained_cell_to_which_the_indices_refer": {"a_ang": 6.558, "b_ang": 6.558, "c_ang": 6.558, "alpha": 90.0, "beta": 90.0, "gamma": 90.0}, "bulk_modulus_at_fixed_shape_and_sites_GPa": 40, "unstrained_gap_eV": 1.17, "atoms": [{"element": "Te", "neighbours_ang": "4 Cd at 2.839", "bader_charge_e": -0.62}, {"element": "Cd", "neighbours_ang": "4 Te at 2.839", "bader_charge_e": 0.62}]}, "structure_r2SCAN": {"space_group": "P3m1 (156)", "cell_ang": [[4.637, 0.0, 0.0], [2.318, 4.016, 0.0], [0.0, 0.0, 53.025]], "atoms_ang": ["Cd 0.000 0.000 -0.011", "Te 0.000 0.000 2.829", "Cd 4.637 2.677 3.775", "Te 4.637 2.677 6.615", "Cd 2.318 1.339 7.562", "Te 2.318 1.339 10.401", "Cd 0.000 0.000 11.348", "Te 0.000 0.000 14.187", "Cd 4.637 2.677 15.134", "Te 4.637 2.677 17.974", "Cd 2.318 1.339 18.920", "Te 2.318 1.339 21.759", "Cd 0.000 0.000 22.710", "Te 0.000 0.000 25.554", "Cd 2.318 1.339 26.506", "Te 2.318 1.339 29.350", "Cd 0.000 0.000 30.297", "Te 0.000 0.000 33.136", "Cd 4.637 2.677 34.083", "Te 4.637 2.677 36.922", "Cd 2.318 1.339 37.869", "Te 2.318 1.339 40.709", "Cd 0.000 0.000 41.656", "Te 0.000 0.000 44.495", "Cd 4.637 2.677 45.442", "Te 4.637 2.677 48.281", "Cd 2.318 1.339 49.228", "Te 2.318 1.339 52.067"]}, "run_times": ["r²SCAN relaxation of the perfect crystal, in the DFT code (2 atoms): 9 s on 8 vCPUs (AMD EPYC).", "r²SCAN relaxation of a fault, with single points of it and of the perfect crystal, in the DFT code (28 atoms): 155 s on 16 vCPUs (AMD EPYC).", "HSE06 single points on r²SCAN's structures, in the DFT code (28 atoms): 58 s on one H200.", "PBEsol search for the perfect crystal's volume, in the DFT code (2 atoms): 4 s on 8 vCPUs (AMD EPYC).", "PBEsol single points on r²SCAN's structures, in the DFT code (28 atoms): 83 s on 16 vCPUs (AMD EPYC).", "LDA search for the perfect crystal's volume, in the DFT code (2 atoms): 3 s on 8 vCPUs (AMD EPYC).", "LDA single points on r²SCAN's structures, in the DFT code (28 atoms): 72 s on 16 vCPUs (AMD EPYC).", "TASK single points on r²SCAN's structures, in the DFT code (28 atoms): 152 s on 16 vCPUs (AMD EPYC).", "r²SCAN single points with the RPA's energy, on short unrelaxed cells, in the DFT code (16 atoms): 94 s on one H200."]}